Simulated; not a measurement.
{"formula": "La2Pt3GeSi4", "space_group": "P-4m2", "property": "plasma frequency and Fermi velocity", "method": {"name": "r²SCAN", "program": "The DFT code and BoltzTraP2 26.3.1", "known_error": "In our tests on 28 metals, its plasma frequencies missed the measured ones by 13% in the median and were mostly too high, most of all in the magnets Fe and FeSn, at 1.7 and 2.6 times the measured."}, "notes": ["BoltzTraP2 interpolated the bands from 720 irreducible k-points. The sums over the Fermi surface are at 300 K, without spin–orbit coupling. The plasma frequency is Drude's, unscreened. All electrons are taken to have one mean free path λ, which isn't calculated. Correlations that make electrons heavier are left out."], "values": {"plasma_frequency_eV": 3.85, "rms_fermi_velocity_1e5_m_per_s": 5.67, "resistivity_times_mean_free_path_1e-16_ohm_m2": 20.3, "lowest_plasma_frequency_eV": 2.53, "highest_plasma_frequency_eV": 4.37, "resistivity_times_mean_free_path_along_best_axis_1e-16_ohm_m2": 16.5, "resistivity_times_mean_free_path_along_worst_axis_1e-16_ohm_m2": 38.1}, "structure": {"cell": {"a": 4.345, "c": 9.794}, "sites": [["La", "2g", 0, 0.5, 0.253], ["Pt", "1a", 0, 0, 0], ["Pt", "2g", 0, 0.5, 0.6183], ["Ge", "1b", 0.5, 0.5, 0], ["Si", "1c", 0.5, 0.5, 0.5], ["Si", "1d", 0, 0, 0.5], ["Si", "2g", 0, 0.5, 0.8663]], "relaxed_in": "r²SCAN", "starting_structure": "a calculated one from the Alexandria database"}, "ground_state": {"method": "r²SCAN", "program": "dft", "energy_above_hull_meV_per_atom": 20, "magnetic_order": "none"}, "notes_on_the_results": {"notes": ["The plasma frequency is 4.37 eV in the ab plane and 2.53 along c, with a root mean square of 3.85. On their own k-mesh, these sums have 0.33 states per eV and atom at the Fermi level.", "The resistivity times λ is 16.5 × 10⁻¹⁶ Ω m² in the ab plane and 38.1 along c, with a harmonic mean of 20.3."]}, "run_times": {"this_property": ["r²SCAN single point with band energies (10 atoms, 256 k-points, bands at 50 k-points): 22 s on 4 vCPUs (AMD EPYC).", "r²SCAN single point with band energies, 6 runs (10 atoms, 256 k-points): from 13 s (bands at 126 k-points) to 40 s (bands at 320 k-points) on 16 vCPUs (AMD EPYC), summing to 2.7 min.", "BoltzTraP2, band interpolation and Boltzmann transport, 4 runs (10 atoms, 5 bands): from 6 s (50 irreducible k-points) to 11 s (720 irreducible k-points) on 4 vCPUs (AMD EPYC), summing to 30 s.", "Together these used 47 vCPU-minutes."]}}